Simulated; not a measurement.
{"formula": "GeSiS3", "space_group": "P2_1/c", "property": "surface energy and band edges", "of": {"face": "(1 0 0)", "termination": "S, with Si at 1.35 Å beneath it as cut"}, "method": {"name": "r²SCAN+rVV10 on a slab, with HSE06 for the band edges that are marked so", "program": "dft", "known_error": "In our tests on ten faces, ionisation energies were on average 0.4 eV off in HSE06 and 0.8 in r²SCAN, and up to 1.1 and 1.7 too low (MgO), and seven faces' affinities 0.3 and 0.4 eV off on average, and up to 0.9 and 1.2; the surface energy is untested."}, "notes": ["Layers, chains or molecules can stay where the learned potential left them, with forces under the limit, so the outer atoms' moves are unsure.", "The cut isn't flat, but goes round some atoms.", "The cut breaks no bond between nearest neighbours.", "The slab is bare and stoichiometric. A learned potential (PET-OMat) chose its cut and starting positions, from which r²SCAN+rVV10 relaxed it, with its middle held. A reconstruction may have been missed.", "The remaining notes are on the crystal's structure and ground state.", "The gap in r²SCAN+rVV10 is typically 20 to 30% too narrow, by our tests."], "structure": {"cell": {"a": 7.05, "b": 10.491, "c": 6.562, "beta": 107.14}, "sites": [["Ge", "4e", 0.1244, 0.0429, 0.2774], ["Si", "4e", 0.3083, 0.7245, 0.4861], ["S", "4e", 0.0492, 0.664, 0.9], ["S", "4e", 0.2169, 0.5296, 0.4398], ["S", "4e", 0.5084, 0.7355, 0.8039]], "relaxed_in": "r²SCAN+rVV10", "starting_structure": "a calculated one from the Alexandria database", "slab": {"atoms": 60, "thickness_A": 20.2, "surface_cell": {"a": 6.56, "b": 10.49, "gamma": 90.0}}}, "values": {"surface_energy_J_per_m2": 0.15, "cleavage_energy_meV_per_A2": 18.2, "ionisation_energy_eV": 6.08, "electron_affinity_eV": 3.75, "ionisation_energy_hse06_eV": 6.36, "electron_affinity_hse06_eV": 3.46, "gap_at_face_eV": 2.33, "tensile_surface_stress_averaged_over_directions_N_per_m": 0.0, "outer_atoms_move_out_from_slab_middle_A": {"S": 0.02}}, "ground_state": {"method": "r²SCAN+rVV10", "program": "dft", "energy_above_hull_meV_per_atom": 26, "magnetic_order": "none"}, "run_times": {"this_property": ["The learned potential PET-OMat, first guess at the structure, which DFT may not use (20 atoms): 10 s on 4 vCPUs (AMD EPYC).", "The learned potential PET-OMat, screening and relaxations of candidate slabs, 3 runs (at most 128 atoms): from 76 s (1 face) to 9.5 min (14 faces) on 16 vCPUs, summing to 12 min.", "r²SCAN+rVV10 relaxation in a fixed cell (40 atoms, 6 k-points, cell with vacuum, 5 steps): 4 s on one H100 GPU.", "r²SCAN+rVV10 single point, 2 runs: 10 s (20 atoms, 32 k-points) and 30 s (40 atoms, 8 k-points, cell with vacuum) on 4 vCPUs.", "r²SCAN+rVV10 relaxation in a fixed cell, 5 runs (cell with vacuum): from 16 s (40 atoms, 9 k-points, 8 steps) to 1.9 min (60 atoms, 6 k-points, 7 steps) on 16 vCPUs, summing to 3.5 min.", "r²SCAN+rVV10 single point, 4 runs: from 24 s (20 atoms, 36 k-points) to 56 s (60 atoms, 8 k-points, cell with vacuum) on 4 vCPUs (Intel Xeon), summing to 2.8 min.", "r²SCAN+rVV10 single point, 6 runs: from 12 s (40 atoms, 12 k-points, cell with vacuum) to 36 s (60 atoms, 8 k-points, cell with vacuum) on 16 vCPUs, summing to 1.9 min.", "r²SCAN+rVV10 single point with band energies, 3 runs (60 atoms, cell with vacuum): from 27 s (12 k-points, bands at 20 k-points) to 68 s (8 k-points, bands at 14 k-points) on 16 vCPUs, summing to 2.1 min.", "r²SCAN+rVV10 single point with band energies, 2 runs (20 atoms, bands at 1 k-point): 15 s (20 k-points) and 21 s (24 k-points) on 4 vCPUs (Intel Xeon).", "HSE06 single point with band energies (20 atoms, 24 k-points, bands at 2 k-points): 39 s on 16 vCPUs (Intel Xeon).", "HSE06 single point, 3 runs (40 atoms, cell with vacuum): from 20 s to 50 s (both of those: 4 k-points) on 16 vCPUs, summing to 90 s.", "Together these used 6.1 vCPU-hours and 4 s of an H100.", "These runs were for 3 cuts of its faces together."]}}